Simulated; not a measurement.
{"formula": "MnF2", "space_group": "P4_2/mnm", "property": "the electronic and static permittivities, Born charges and optical vibrations at Γ", "method": {"name": "a repeat of the dielectric response, starting from the crystal as relaxed in r²SCAN+U (U = 1.7 eV on Mn)", "program": "VASP 6.6.1", "run_in": "PBEsol+U", "the_first_calculation_was_run_in": "PBEsol+U", "as_run": ["VASP calculated the response to a field by perturbation theory, and the vibrations at Γ from displacements in PBEsol+U, for the crystal as our DFT code relaxed it, in its magnetic order."], "by_quantity": ["birefringence: PBEsol+U, of the electrons alone, at long wavelengths, on the crystal relaxed again in that; in size", "electronic permittivity, static permittivity: PBEsol+U, on the crystal relaxed again in that", "refractive index: PBEsol+U, of the electrons alone, at long wavelengths, on the crystal relaxed again in that"], "the_first_calculation_in_general": "Perturbation theory gives the electronic permittivity and Born charges, without dispersion corrections. Where it can't take the ground state's functional, the crystal is relaxed in another. Harmonic vibrations give the ions' part. Against measurements, r²SCAN's electronic permittivity was typically 5% off (HSE06's 2%), at worst 31% high or 66% low, and the top frequency 3%. Across 120 crystals, r²SCAN's static permittivity was typically 4% off below 20, and 21% above. Our DFT code gives the electrons' response and force constants. A repeat uses VASP. Our own scripts take slopes where VASP gives only forces or Berry phases, impose symmetry and sum rules, find the modes, and apply Gonze and Lee's formulas.", "caveats": ["VASP's response to a field is on a fixed k-mesh, and unlike our DFT code's has no test of its own error."]}, "notes": ["VASP calculated the response to a field by perturbation theory, and the vibrations at Γ from displacements in PBEsol+U, for the crystal as our DFT code relaxed it, in its magnetic order.", "VASP's response to a field is on a fixed k-mesh, and unlike our DFT code's has no test of its own error."], "values": {"electronic_permittivity": 2.48, "static_permittivity": 7.4, "refractive_index": 1.576, "birefringence": 0.032, "lowest_optical_vibration_at_Γ_in_cm⁻¹": 62, "highest_vibration_at_Γ_without_the_longitudinal_shift_in_cm⁻¹": 461, "highest_vibration_at_Γ_with_the_longitudinal_shift_in_cm⁻¹": 479}, "structure": {"cell": {"a": 4.887, "c": 3.319}, "sites": [["Mn", "2a", 0, 0, 0], ["F", "4f", 0.3051, 0.3051, 0]], "relaxed_in": "r²SCAN+U (U = 1.7 eV on Mn)", "starting_structure": "a measured one from the Crystallography Open Database"}, "notes_on_the_results": {"notes": ["Electronic permittivity ε∞, with the ions held: 2.45 in the plane of a and b and 2.55 along c, with a mean of 2.48. Well below the gap and above the vibrations, the mean gives a refractive index of 1.576, and the birefringence is 0.032, with the higher index for a field along c.", "Born charges in e, as means over directions: Mn +2.32 (principal values +2.07, +2.40 and +2.49), F −1.16 (principal values −1.54, −1.25 and −0.70).", "Static permittivity, with the ions free and the cell held: 7.70 in the plane of a and b and 6.81 along c, with a mean of 7.40. Of the 4.92 that the ions add to the mean, 2.29 comes from the vibration at 153 cm⁻¹ (kinetic energy 75% F and 25% Mn), 1.42 from that at 284 cm⁻¹ (59% F and 41% Mn) and 1.14 from that at 352 cm⁻¹ (82% F and 18% Mn). The polar vibrations' mean frequency, weighted by what each adds and taken over inverse squares, is 198 cm⁻¹.", "Optical vibrations at Γ, without the longitudinal shift, in cm⁻¹: 62, 117, 153* (×2), 215, 234 (×2), 251* (×2), 284*, 320, 326, 352* (×2), 461. Those marked * are infrared-active. The lowest one's kinetic energy is 100% F, and the highest one's 100% F. With the field that a long polar wave brings, the highest frequency in any direction is 479 cm⁻¹, and that vibration's kinetic energy is 70% F and 30% Mn."]}, "run_times": {"this_calculation": ["VASP, PBEsol+U DFPT permittivity and Born charges with their ground state (6 atoms, 300 k-points, spin-polarised): 10 min on 16 vCPUs (AMD EPYC).", "VASP, PBEsol+U forces in one displaced cell for Γ phonons, 5 runs (6 atoms, 175 k-points, spin-polarised): 38 to 81 s each on 16 vCPUs (AMD EPYC), summing to 4.9 min.", "Together these used 4.1 vCPU-hours."]}}